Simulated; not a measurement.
{"stack_from_the_bottom_up": "Ir(111) | about 3 F atoms per nm² | Ir(111)", "subject": "The electrical resistance and the adhesion of a join that holds foreign atoms, such as an etch, a precursor or the air leaves, as at the floor of a via in a chip's wiring.", "series": ["Conductors on both sides of about 3 F atoms per nm² (what changes is the conductor)", "F between two crystals of Ir(111) (what changes is its amount)", "About 3 foreign atoms per nm² between two crystals of Ir(111) (what changes is their element)"], "method": {"structure": "Plane-wave PAW r²SCAN in our DFT code, at 0 K, with a smooth cutoff centred on 570 eV and no spin–orbit coupling. The slab has 89 atoms and 58 Å², with vacuum beyond it and a dipole correction. Its crystals share one plane lattice, at which each bulk was relaxed along the normal. Each lead's outer planes keep that bulk's spacing, and the upper ones move as one block. The rest was relaxed with 12 k-points in the plane and 0.2 eV of Gaussian smearing, without spin.", "search": "The learned potentials PET-MAD-XS and PET-MAD proposed forms, in 1,125 relaxations and short anneals. Those varied each crystal's translation and twin, the foreign atoms' places, and the number of each lead's atoms at its face (by whole formula units), which come from or go to its bulk. 4 of 4 independent searches ended within 0.01 J/m² of PET-MAD's lowest. r²SCAN relaxed 13 forms, and the lowest that kept both leads' crystals whole is given, whose start PET-MAD had put 0.05 J/m² over its own. The faces, their orientation and the repeat were chosen, and the foreign atoms were kept at the join and from forming a gas's molecules, so their loss wasn't tried.", "resistance": "Landauer transmission at zero bias between two semi-infinite perfect crystals, from plane-wave PAW DFT in our DFT code, in r²SCAN, PBEsol, LAK (the meta-GGA of Lebeda, Aschebrock and Kümmel) and PBEsol+SOC (with spin–orbit coupling), all on one structure. The junction's potential comes from a slab of 179 atoms, with about 15 Å or more of each crystal, k-points that span 38 Å or more, a Gaussian smearing of 0.1 eV and no search for lower electronic states. Each crystal's potential comes from a bulk run of its own. The plane waves fade out smoothly around 570 eV in r²SCAN, 510 eV in PBEsol, 570 eV in LAK and 510 eV in PBEsol+SOC. The conductance per area, G, is averaged over the electrons' energies at 300 K, with the atoms at rest, and is summed over 100 inequivalent k-points in r²SCAN, on a fixed mesh of 14×14. With G₁ and G₂ the perfect crystals' ballistic conductances, the specific resistance is 1/G − (1/G₁ + 1/G₂)/2, a formula that takes the arriving electrons' directions to be randomised. 1 fΩ m² is 10⁻¹⁵ Ω m².", "adhesion": "The work of separation is the least that was found for a cut at the join, with the foreign atoms free to take any place on either face, so a fast crack may need more. The leads' atoms only relax after each such move, though that can rebuild a face. None comes from or goes to the bulk on parting, so the faces keep any vacancies of the join. The potentials relaxed 690 partings, and r²SCAN their best 6. Those came from two independent searches, whose works differed by 0.04 J/m² (1.1%). They tried other places for the foreign atoms only in cuts that ran among them or within about a plane of the nearest, though then from any depth, and only relaxed the other cuts. Each half keeps the stack's plane lattice, and was shaken and relaxed by r²SCAN, with no other search for reconstructions. The energies are single points with 28 k-points and 0.15 eV of smearing, extrapolated to none, each with a search for lower electronic states, which tries other magnetic orders in r²SCAN only. PBEsol and RPBE use r²SCAN's structures, scaled evenly to their own mean volume of the two leads."}, "checks_and_errors": {"resistance": "This method missed its lab check. On sharp joins of 27 pairs of elemental metals, the main method differed from the resistances measured in cold, mostly sputtered multilayers by a factor of 1.8 on average, with 16 too high, and several off by over threefold. A magnet counted by a quarter of the sum of its two spins' resistances. Without the 4 pairs that mix most in those samples the mean factor was 1.6. Where two pairs' measurements differ by over 75%, it ordered them rightly 83% of the time. Through a layer of h-BN it was many orders of magnitude under the one measurement, whose transferred sheet may not have been in clean contact. We found no usable measurement for a conducting liner, a residue or a compound's join. As a second code, SIESTA with TBtrans repeated 88 of our smaller junctions in PBEsol, on the same structures and by the same formula. Of those, 53 had a liner or residue, and 81 were drawn at random. It gave no result on 2 more. It hadn't finished 2 more. Our DFT code's whole resistance differed from SIESTA's by a median 1.9%, and by at most 17%.", "adhesion": "Works of adhesion missed our lab check, on 12 similar pairs, nearly all with Cu. Clean cells at 0 K differed from the measurements, most of which were made hot, by 99% of their size on average (10 too high).", "our_tests_of_these_stacks": "In 12 stacks, longer leads with refined k-points moved the resistance by under 4%, but by 9% through graphene. In eight, denser k-points moved the work by under 1%. The structure is far less sure. Nearly tied forms have differed twofold in resistance. In ten such joins a repeat of 1.6 to 2 times the area, with nearly the same amount, changed the resistance by a median 11% and by up to 33%. It changed the work by a median 11% and by up to 43%, except that the weakest join's doubled. Those changes include any misses of the searches. In 12 drawn at random, a search of twice the effort from another seed ended over 0.01 J/m² lower twice and higher twice, by up to 0.09 J/m² (about 4% of a typical work). ", "limits": "A join with foreign atoms is in the lowest form that was found with the conductors' faces free to rearrange, and not as a process would leave it. Leads of one conductor are aligned or twinned, so their clean join has no ordinary grain boundary and little or no resistance, whereas two conductors' has its own. The repeat is too small for wide islands. Semilocal functionals can make an oxide or a halide conduct too well."}, "layers_in_r²SCAN": {"lower Ir": {"crystal": "fcc", "surface_cells": 9, "principal_strains_in_the_plane_percent": [0.0, 0.0], "strain_along_the_normal_percent": 0.0}, "F": {"atoms": {"F": 2}, "atoms_per_nm2": 3.5, "range_of_their_heights_A": 0.0}, "upper Ir": {"crystal": "fcc", "surface_cells": 9, "principal_strains_in_the_plane_percent": [0.0, 0.0], "strain_along_the_normal_percent": 0.0, "least_angle_between_its_closest_rows_and_those_of_the_crystal_below_deg": 0, "orientation": "the lower lead's"}, "the_conductor's_atoms_at_the_join_beyond_two_perfect_faces": -3}, "resistance": {"by_method": {"r²SCAN": {"specific_resistance_fOhm_m2": 0.484, "conductance_per_fOhm_m2": 0.9889, "perfect_crystal's_ballistic_conductance_per_fOhm_m2": 1.9, "percent_of_channels_reflected": 47.8, "change_in_the_resistance_on_every_other_k_point_percent": 4.1}, "PBEsol": {"specific_resistance_fOhm_m2": 0.461, "conductance_per_fOhm_m2": 1.011, "perfect_crystal's_ballistic_conductance_per_fOhm_m2": 1.9, "percent_of_channels_reflected": 46.6, "change_in_the_resistance_on_every_other_k_point_percent": 3.4}, "LAK": {"specific_resistance_fOhm_m2": 0.513, "conductance_per_fOhm_m2": 0.9518, "perfect_crystal's_ballistic_conductance_per_fOhm_m2": 1.86, "percent_of_channels_reflected": 48.8, "change_in_the_resistance_on_every_other_k_point_percent": 4.2}, "PBEsol+SOC": {"specific_resistance_fOhm_m2": 0.513, "conductance_per_fOhm_m2": 0.9388, "perfect_crystal's_ballistic_conductance_per_fOhm_m2": 1.81, "percent_of_channels_reflected": 48.1, "change_in_the_resistance_on_every_other_k_point_percent": 0.6}}, "range_across_methods_as_percent_of_their_mean": 10.5, "what_it_adds_to_a_via_of_10_by_10_nm_in_r²SCAN_ohm": 4.84}, "adhesion": {"the weakest cut": {"work_of_separation_J_m2": {"r²SCAN": 3.77, "PBEsol": 3.94, "RPBE": 2.86}, "F_atoms_on_each_half": {"lower": 2, "upper": 0}, "outer_layers_of_each_relaxed_half_ending_at_its_face": {"lower": "9 Ir / 6 Ir / 2 F", "upper": "9 Ir / 9 Ir"}, "work_functions_of_the_parted_faces_in_r²SCAN_eV": {"lower half": 5.67, "upper half": 5.54}}}, "other_low_forms": [{"r²SCAN_energy_over_the_given_form_J_m2": 0.006, "the_conductor's_atoms_at_the_join_beyond_two_perfect_faces": -2, "r²SCAN_specific_resistance_fOhm_m2": 0.338}, {"r²SCAN_energy_over_the_given_form_J_m2": 0.008, "the_conductor's_atoms_at_the_join_beyond_two_perfect_faces": -2, "r²SCAN_specific_resistance_fOhm_m2": 0.338}], "with_copper_for_comparison": {"Cu(111) | about 3 F atoms per nm² | Cu(111)": {"specific_resistance_fOhm_m2": {"r²SCAN": 0.25, "PBEsol": 0.247, "LAK": 0.255}, "work_of_separation_J_m2": {"r²SCAN": 2.35, "PBEsol": 2.46, "RPBE": 1.5}, "notes": ["On parting, 1 Cu of the leads moved by over 1 Å (up to 2.6), and the work includes whatever that rebuilding gains."]}}, "bonds_and_charges_in_r²SCAN": {"F": {"its_atoms": {"F": {"atoms": 2, "mean_bader_charge_e": -0.62}}, "their_neighbours": {"F-F": {"shortest_A": 2.27}, "F-Ir": {"shortest_A": 2.05, "within_2.38_A": {"for_each_atom": 2.0, "mean_A": 2.06}}}, "the_leads'_atoms_that_it_touches_beyond_that_range": {"Ir": {"atoms": 4, "mean_bader_charge_e": 0.24}}}, "the leads' deeper relaxed planes": {"lower Ir": {"Ir": {"atoms": 18, "mean_bader_charge_e": 0.01}}, "upper Ir": {"Ir": {"atoms": 18, "mean_bader_charge_e": 0.01}}}, "net_bader_charge_e_per_nm2": {"F": -2.1}}, "notes": ["From the bottom up, the repeat's layers of atoms around the F are 9 Ir / 9 Ir / 6 Ir + 2 F / 9 Ir, with 2.2, 2.2 and 2.3 Å between their mean heights. The plane there that the fewest bonds between the leads' atoms cross has 63% as many as in the lower crystal, counting a bond as fading from 2.8 to 3.13 Å.", "r²SCAN found moments of up to 0.4 μB in the lower half, counting the slab's far faces. The other methods' single points lost them, so those moments may be an artefact of r²SCAN."], "structure": {"about": "The relaxed slab. Its first 18 atoms and its next 18 are perfect crystal, which the lower and the upper lead continue.", "cell_A": [[8.1564, 0.0, 0.0], [-4.0782, 7.0637, 0.0], [0.0, 0.0, 34.0]], "atoms_A": [["Ir", 2.719, 3.139, 8.72], ["Ir", 1.359, 5.494, 8.72], ["Ir", 4.078, 0.785, 8.72], ["Ir", 5.438, 3.139, 8.72], ["Ir", 4.078, 5.494, 8.72], ["Ir", 6.797, 0.785, 8.72], ["Ir", 0.0, 3.139, 8.72], ["Ir", -1.359, 5.494, 8.72], ["Ir", 1.359, 0.785, 8.72], ["Ir", 1.359, 3.924, 6.5], ["Ir", 0.0, 6.279, 6.5], ["Ir", 2.719, 1.57, 6.5], ["Ir", 4.078, 3.924, 6.5], ["Ir", 2.719, 6.279, 6.5], ["Ir", 5.438, 1.57, 6.5], ["Ir", -1.359, 3.924, 6.5], ["Ir", -2.719, 6.279, 6.5], ["Ir", 0.0, 1.57, 6.5], ["Ir", -0.091, 4.752, 24.21], ["Ir", 2.628, 0.043, 24.21], ["Ir", 1.269, 2.398, 24.21], ["Ir", 2.628, 4.752, 24.21], ["Ir", 5.347, 0.043, 24.21], ["Ir", 3.988, 2.398, 24.21], ["Ir", 5.347, 4.752, 24.21], ["Ir", 8.066, 0.043, 24.21], ["Ir", 6.706, 2.398, 24.21], ["Ir", 1.269, 3.967, 26.43], ["Ir", -0.091, 6.322, 26.43], ["Ir", 2.628, 1.613, 26.43], ["Ir", 3.988, 3.967, 26.43], ["Ir", 2.628, 6.322, 26.43], ["Ir", 5.347, 1.613, 26.43], ["Ir", -1.45, 3.967, 26.43], ["Ir", -2.81, 6.322, 26.43], ["Ir", -0.091, 1.613, 26.43], ["Ir", 6.755, 0.767, 15.4], ["Ir", 5.466, 3.121, 15.333], ["Ir", 4.1, 5.436, 15.265], ["Ir", 1.365, 0.779, 15.404], ["Ir", -0.009, 3.177, 15.401], ["Ir", -1.361, 5.501, 15.387], ["Ir", 4.068, 0.777, 15.386], ["Ir", 2.776, 3.144, 15.265], ["Ir", 1.353, 5.494, 15.388], ["Ir", 5.437, 1.563, 13.141], ["Ir", 4.088, 3.914, 13.124], ["Ir", 2.72, 6.278, 13.157], ["Ir", -0.008, 1.57, 13.165], ["Ir", -1.357, 3.925, 13.141], ["Ir", -2.721, 6.289, 13.147], ["Ir", 2.706, 1.562, 13.147], ["Ir", 1.357, 3.919, 13.157], ["Ir", 0.002, 6.274, 13.139], ["Ir", 4.074, 2.355, 10.915], ["Ir", 2.712, 4.711, 10.909], ["Ir", 5.434, 0.004, 10.935], ["Ir", -1.359, 2.352, 10.914], ["Ir", -2.722, 4.711, 10.915], ["Ir", -0.004, 0.001, 10.915], ["Ir", 1.355, 2.353, 10.915], ["Ir", -0.007, 4.708, 10.935], ["Ir", 2.72, -0.002, 10.932], ["Ir", -0.07, 0.115, 17.669], ["Ir", 6.73, 2.387, 17.569], ["Ir", 2.667, 0.021, 17.586], ["Ir", 1.219, 2.351, 17.67], ["Ir", -0.066, 4.753, 17.577], ["Ir", 5.361, 0.024, 17.577], ["Ir", -2.799, 6.32, 19.808], ["Ir", -0.108, 1.625, 19.81], ["Ir", -1.491, 3.97, 19.738], ["Ir", -0.076, 6.315, 19.745], ["Ir", 2.637, 1.61, 19.809], ["Ir", 1.291, 3.973, 19.794], ["Ir", 2.635, 6.307, 19.795], ["Ir", 5.329, 1.648, 19.741], ["Ir", 3.984, 3.972, 19.859], ["Ir", -1.44, 5.534, 22.007], ["Ir", 1.275, 0.826, 22.032], ["Ir", -0.096, 3.184, 22.016], ["Ir", 1.271, 5.538, 22.011], ["Ir", 3.997, 0.822, 22.008], ["Ir", 2.635, 3.182, 22.02], ["Ir", 3.994, 5.533, 22.021], ["Ir", 6.704, 0.835, 22.015], ["Ir", 5.346, 3.185, 22.012], ["F", 4.182, 5.17, 17.326], ["F", 3.05, 3.198, 17.326]]}, "run_times": ["r²SCAN relaxation of a bulk crystal, in our DFT code (1 atoms): 6 s on 8 vCPUs (AMD EPYC).", "r²SCAN relaxation of the bulk crystals on their common plane lattice, in our DFT code (1 atoms): 10 s on 8 vCPUs (AMD EPYC).", "search for the stack's forms with the learned potentials PET-MAD-XS and PET-MAD, 4 runs (90 atoms): 961 to 1,836 s each on 16 vCPUs (AMD EPYC, Intel Xeon).", "r²SCAN relaxation of the stack, in our DFT code, 13 runs (88 to 91 atoms): 14 to 33 s each on one H200.", "r²SCAN single point of a strained bulk crystal, in our DFT code (1 atoms): 11 s on 8 vCPUs (AMD EPYC).", "r²SCAN single point, in our DFT code, 3 runs (89 to 90 atoms): 55 to 63 s each on one H200.", "search for the weakest cut with the learned potentials PET-MAD-XS and PET-MAD, 2 runs (89 atoms): 109 to 227 s each on 16 vCPUs (AMD EPYC, Intel Xeon).", "r²SCAN relaxation of one of the parted halves, in our DFT code, 13 runs (36 to 53 atoms): 63 to 436 s each on 16 vCPUs (AMD EPYC, Intel Xeon).", "r²SCAN single point, in our DFT code, 3 runs (36 to 53 atoms): 455 to 3,094 s each on 16 vCPUs (AMD EPYC, Intel Xeon).", "PBEsol relaxation of a bulk crystal, in our DFT code (1 atoms): 5 s on 8 vCPUs (AMD EPYC).", "PBEsol single point, in our DFT code, 3 runs (36 to 89 atoms): 739 to 1,110 s each on 16 vCPUs (AMD EPYC, Intel Xeon).", "RPBE relaxation of a bulk crystal, in our DFT code (1 atoms): 5 s on 8 vCPUs (AMD EPYC).", "RPBE single point, in our DFT code, 3 runs (36 to 89 atoms): 264 to 1,294 s each on 16 vCPUs (AMD EPYC).", "r²SCAN transmission in our DFT code (179 atoms): 6,162 s on 32 vCPUs (Intel Xeon).", "PBEsol transmission in our DFT code (179 atoms): 3,599 s on 32 vCPUs (Intel Xeon).", "LAK transmission in our DFT code (179 atoms): 3,468 s on 32 vCPUs (Intel Xeon).", "PBEsol+SOC transmission in our DFT code (179 atoms): 458 s on one H100.", "r²SCAN transmission in our DFT code, 2 runs (180 atoms): 92 to 95 s each on one H200."]}